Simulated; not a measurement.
{"formula": "NaSrLaF6", "space_group": "P3", "property": "electric field gradients and quadrupole couplings", "method": {"name": "r²SCAN", "program": "dft", "known_error": "In our tests on 74 crystals, 83 quadrupole couplings of various elements lay typically 10% from the measured ones, and within 25% four times in five, though small ones can be far off."}, "notes": ["The gradients are for atoms at rest. Vzz is the tensor's principal value of largest size. A coupling is the size of eQVzz/h, for the isotope's tabulated quadrupole moment Q (Stone, IAEA, INDC(NDS)-0833, 2021). A site's number counts its element's sites in the structure's order.", "The remaining notes are on the crystal's structure and ground state.", "The gap of a halide in r²SCAN is typically 25 to 35% too narrow, by our tests."], "caution": "Some of these results are doubtful; see the notes after them.", "structure": {"cell": {"a": 6.182, "c": 3.841}, "sites": [["Na", "1a", 0, 0, 0], ["Sr", "1b", "1/3", "2/3", 0.2389], ["La", "1c", "2/3", "1/3", 0.7218], ["F", "3d", 0.0763, 0.6983, 0.737], ["F", "3d", 0.3909, 0.0945, 0.2232]], "relaxed_in": "r²SCAN", "starting_structure": "a calculated one, made by putting other elements into a structure from the Materials Project or the Crystallography Open Database and relaxing it with the learned potential PET-OMat"}, "values": {"sites": {"Na": {"Vzz_1e21_V_per_m2": 1.21, "asymmetry": 0.0, "Vzz_axis": "along c", "isotope": "23Na", "quadrupole_coupling_size_MHz": 3.05, "highest_NQR_line_MHz": 1.52}, "Sr": {"Vzz_1e21_V_per_m2": -0.96, "asymmetry": 0.0, "isotope": "87Sr", "quadrupole_coupling_size_MHz": 7.05, "highest_NQR_line_MHz": 1.18}, "La": {"Vzz_1e21_V_per_m2": -2.87, "asymmetry": 0.0, "isotope": "139La", "quadrupole_coupling_size_MHz": 14.3, "highest_NQR_line_MHz": 3.06}, "F1": {"Vzz_1e21_V_per_m2": 1.02, "asymmetry": 0.98}, "F2": {"Vzz_1e21_V_per_m2": -1.79, "asymmetry": 0.23}}}, "ground_state": {"method": "r²SCAN", "program": "dft", "energy_above_hull_meV_per_atom": 0, "magnetic_order": "none"}, "notes_on_the_results": {"notes": ["Where the asymmetry is near 1, Vzz's sign and axis say little."]}, "run_times": {"this_property": ["r²SCAN single point with electric field gradients (9 atoms, 288 k-points): 19 s on 4 vCPUs (Intel Xeon)."]}}